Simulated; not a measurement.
{"formula": "K4Pa3NpN8", "space_group": "R-3m", "property": "magnetic ordering temperature, exchange couplings and magnons", "method": {"name": "r²SCAN linear response, with a classical Monte Carlo", "program": "The DFT code and UppASD 6.0.2", "known_error": "Our tests had too few crystals with such spins to give its error."}, "notes": ["These values belong to the calculated collinear order, which may well not be the real one, and another order would have others.", "The spins are turned slightly, with all the electrons free to relax, and the energy is mapped on E = −Σ J e·e over pairs of unit vectors, so a positive J favours parallel spins.", "The response is on a k-mesh of 75 points, with 332 empty bands and a smearing of 0.05 eV.", "The Curie–Weiss temperature is much rougher than an ordering temperature, and can have the wrong sign where couplings compete.", "With the same couplings, quantum spins S would have mean-field and Curie–Weiss temperatures (S + 1)/S times as large as these classical ones.", "The remaining notes are on the crystal's structure and ground state.", "Few compounds of Pa have been made, so a missing competing phase is likelier than usual.", "A partly filled 5f shell has several states in r²SCAN, and a calculation can end in one that is up to 0.1 eV per atom above the lowest, with another gap and another ranking of the magnetic orders.", "The ground state's moments on neptunium are the spins alone, without the orbital moments that spin–orbit coupling brings. The real moments on neptunium, and their order, may be quite different, or they may vanish.", "r²SCAN puts the filled 5f levels of neptunium too high and the empty ones too low, so the real gap may be much wider than r²SCAN's.", "With spin–orbit coupling a gap in r²SCAN is usually too narrow, so it needn't be nearer the real one than the gap without.", "r²SCAN can choose the wrong magnetic order, or give one to a crystal that really has none."], "caution": "Some of these results are doubtful; see the notes after them.", "structure": {"cell": {"a": 7.167, "c": 19.125}, "sites": [["K", "3a", 0, 0, 0], ["K", "9e", 0.5, 0, 0], ["Pa", "9d", 0.5, 0, 0.5], ["Np", "3b", 0, 0, 0.5], ["N", "6c", 0, 0, 0.2205], ["N", "18h", 0.1653, 0.8347, 0.5535]], "relaxed_in": "r²SCAN", "starting_structure": "a calculated one from the Alexandria database"}, "values": {"curie_temperature_K": null}, "ground_state": {"method": "r²SCAN", "program": "dft", "energy_above_hull_meV_per_atom": 10, "magnetic_order": "ferromagnetic", "kind_of_order_is_decided_in_this_method": false}, "notes_on_the_results": {"notes": ["Because of the f moments of Np, none of the figures below is given as a value.", "In this calculation it is an insulator. Its spins are Np 2.00 μB, with what they induce around them. Spin–orbit coupling is left out, and the functional describes the f moments of Np badly, so what follows may be far from the truth.", "The chief couplings in meV, each with the first atom's number of such neighbours: Np–Np +0.33 (4 at 7.17 Å), −0.31 (2 at 7.17 Å).", "All of one atom's couplings add up to: Np +0.64 meV. The model fades them out between 7 and 14 Å, and each sum is of the faded ones, though the chief couplings are given whole. Pairs that the crystal's symmetry relates have different couplings in this order, which no Heisenberg model on a rigid lattice would give. One cause may be that the order strains the cell, so that the pairs' lengths differ from those listed by up to 0.04 Å. The couplings are therefore averaged, and then add up to: Np +0.64 meV.", "Cooled in UppASD, the model ends in another collinear order, 0.06 meV per spin below this order. That gain is 14.7% of the cooled state's energy. In that state the Np–Np pairs at 7.60 Å that are parallel in this order have a mean cosine of −1.00, and the Np–Np pairs at 10.45 Å that are parallel in this order have a mean cosine of −1.00. That is for the averaged couplings. With those that were calculated, a small turn lowers this order's energy markedly, so a canted state or another order may lie lower.", "In a classical Monte Carlo (UppASD) the cooled state orders at 2.0 K, against 2.9 K in mean field. That state isn't the collinear order that was calculated. The Curie–Weiss temperature is +2.5 K for these classical spins.", "In our tests this response put near neighbours' couplings up to about 4 meV too far in favour of the order that it started from. With couplings as weak as these, that can decide whether the order is stable, and raise its temperature and its magnons' energies and speeds.", "The remaining notes are on the crystal's structure and ground state.", "The magnetic order is undecided, since an order that lay near or below parallel spins in rougher runs has no final run on this structure.", "A distortion to a lower symmetry strains the crystal by up to 0.9% and shifts atoms by up to 0.08 Å, which is averaged out in the structure that is given."]}, "run_times": {"this_property": ["r²SCAN single point (32 atoms, 24 k-points, spin-polarised, light settings): 43 s on 16 vCPUs (Intel Xeon).", "r²SCAN single point with exchange couplings (32 atoms, 75 k-points, spin-polarised): 11 min on 32 vCPUs (Intel Xeon).", "UppASD, classical Heisenberg Monte Carlo temperature scan with the model's ground state (2 spins and 42 couplings per cell, supercells of some thousands of spins): 30 s on 16 vCPUs (AMD EPYC).", "Together these used 6.0 vCPU-hours."]}}